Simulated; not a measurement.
{"formula": "Rb3Tl2S4", "space_group": "C2/c", "property": "electric field gradients and quadrupole couplings", "method": {"name": "r²SCAN+rVV10", "program": "dft", "known_error": "In our tests on 74 crystals, 83 quadrupole couplings of various elements lay typically 10% from the measured ones, and within 25% four times in five, though small ones can be far off."}, "notes": ["The gradients are for atoms at rest. Vzz is the tensor's principal value of largest size. A coupling is the size of eQVzz/h, for the isotope's tabulated quadrupole moment Q (Stone, IAEA, INDC(NDS)-0833, 2021). A site's number counts its element's sites in the structure's order.", "Spin–orbit coupling is left out, which can move the gradients at and beside Tl. In our tests it moved some heavy elements' by next to nothing, and Bi's in Bi₂Se₃ by over half.", "We haven't compared a gradient at Tl with measurement, so the known error doesn't cover it."], "caution": "Some of these results are doubtful; see the notes after them.", "values": {"sites": {"Rb1": {"Vzz_1e21_V_per_m2": -1.23, "asymmetry": 0.46, "Vzz_axis": "at 82° to its shortest bond (to S)", "isotope": "87Rb", "quadrupole_coupling_size_MHz": 3.97, "highest_NQR_line_MHz": 2.05}, "Rb2": {"Vzz_1e21_V_per_m2": 2.85, "asymmetry": 0.86, "Vzz_axis": "at 89° to its shortest bond (to S)", "isotope": "87Rb", "quadrupole_coupling_size_MHz": 9.2, "highest_NQR_line_MHz": 5.13}, "Tl": {"Vzz_1e21_V_per_m2": -6.12, "asymmetry": 1.0}, "S1": {"Vzz_1e21_V_per_m2": -10.1, "asymmetry": 0.22, "isotope": "33S", "quadrupole_coupling_size_MHz": 16.9, "highest_NQR_line_MHz": 8.52}, "S2": {"Vzz_1e21_V_per_m2": 16.9, "asymmetry": 0.35, "isotope": "33S", "quadrupole_coupling_size_MHz": 28.4, "highest_NQR_line_MHz": 14.5}}}, "structure": {"cell": {"a": 13.811, "b": 11.193, "c": 7.708, "beta": 92.8}, "sites": [["Rb", "4e", 0, 0.1149, 0.25], ["Rb", "8f", 0.1219, 0.3698, 0.5688], ["Tl", "8f", 0.1956, 0.1212, 0.9121], ["S", "8f", 0.1188, 0.3251, 0.0207], ["S", "8f", 0.1593, 0.0731, 0.5819]], "relaxed_in": "r²SCAN+rVV10", "starting_structure": "a calculated one from the Alexandria database"}, "ground_state": {"method": "r²SCAN+rVV10", "program": "dft", "energy_above_hull_meV_per_atom": 67, "magnetic_order": "none"}, "notes_on_the_results": {"notes": ["At Tl, S1 and S2, a coarser mesh of k-points may change the gradient by up to a quarter, or by 0.04 × 10²¹ V/m² where it is small.", "Where the asymmetry is near 1, Vzz's sign and axis say little."]}, "run_times": {"this_property": ["r²SCAN+rVV10 single point with electric field gradients, 2 runs (18 atoms): 28 s (180 k-points) and 58 s (324 k-points) on 16 vCPUs (Intel Xeon)."]}}